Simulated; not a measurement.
{"title": "The binding of F–O pairs in Ru", "host": {"structure": "hexagonal close-packed", "space_group": "P6_3/mmc (194)", "sites_in_the_supercell": 96, "its_shortest_side_Å": 10.8}, "method": "Plane-wave PAW DFT in VASP 6.6.1, at 0 K and with no zero-point energy, in one periodic supercell of the ideal crystal. The learned potential PET-MAD proposed starts, and r²SCAN relaxed them. PBEsol and RPBE are single points on those structures, scaled to each one's own volume, and might themselves prefer others. All three share r²SCAN's corrections for a denser k-mesh and for elastic images. Relaxations were at a fixed lattice, at 420 eV on a 3×3×2 shifted mesh. The pairs' began shaken, and any symmetry that they nearly ended with was then made exact. The guests' values are from final single points at 500 eV, on a 4×4×4 shifted mesh, with Gaussian smearing of 0.2 eV extrapolated to none. The denser mesh is 6×6×6 shifted, with r²SCAN's density held, so VASP warns of its stress and forces, which aren't used. The ratios of the host's axes are r²SCAN's in our DFT code, another code. The potential relaxed 54 placings of the pair, and r²SCAN 3 of those: the nearest few, and the potential's lowest. So a lower form, or a bound one further apart, can have been missed. Sites are compared without the correction for images, with a replaced atom going to the bulk. No run with a guest had spin.", "definitions": "A binding energy is the total energy of the two lone guests' cells, less that of the pair's cell and the perfect one, so it's positive where they attract. It's corrected for each cell's elastic energy with its periodic images, by point dipoles in an anisotropic continuum, from r²SCAN's stresses and stiffness in all three methods. Each guest is on the site that r²SCAN found lowest for it alone, of those listed as tried, and may shift in a pair. Only the lowest place of each sort is given, and another, such as a second kind of void, can lie within 0.03 eV. The host lacks only the atoms that the guests replace. No further vacancy, antisite or third guest takes part, and nothing precipitates, though any of those may lie far lower. Spins are collinear, with no spin–orbit coupling. A relaxation volume is that by which the free crystal would swell, and a moment is that in the atom's own sphere. A guest's neighbours are the host's atoms up to 0.35 Å beyond its nearest. A lone guest's offset of under 0.1 Å from its site may only be left from a shaken start.", "lab_check": "Pairs of a substitutional and an interstitial guest missed our mark against measurements. For O with Ti, V and Ta in Nb, r²SCAN binds too weakly by 0.19, 0.14 and 0.24 eV (27, 25 and 80%), so its mean error is 37% of their mean binding, where the mark was 30%. The signs and the order are right. Those measurements (Lauf and Altstetter, Acta Metall. 27, 1979) rest on a model of trapping in alloys of a few per cent. No other host, and no interstitial but O, was checked.", "known_errors": "The cell's size is probably the largest error. Going from 108 to 256 atoms moved r²SCAN's binding energy of the closest pair by 0.004 eV (2%) for Al–Al in Cu and 0.005 (10%) for Cu–Cu in Al, but by 0.08 (48%) for Ti–O in Al, whose greatest fell by 0.06 (60%). So one of under about 0.1 eV may be the cell's, even where the methods agree. Relaxing at the coarser settings can leave 0.02 eV, which is 20% of a weak binding of 0.1 eV. In five cases, denser meshes moved r²SCAN's by up to 0.024 eV (at most 14% of a case's largest), and the other two methods', with the shared correction, by up to 0.04 (at most 42%). In two, a higher cutoff with harder datasets moved them by up to 0.008 eV (5%). Those tests moved a lone guest's relaxation volume by up to 1.3 Å³ (20%). A harder search with the same potential, from another seed, found no lower pair in 6 of 6 cases. All these tests were in Al or Cu, but for one of the self-consistent mesh in Mo. Halving the smearing moves a binding energy by 0.005 eV on average (5% of a weak one), and by up to 0.025. No second code has repeated these values.", "host's_volume_per_atom_Å³": {"r²SCAN": 13.56, "PBEsol": 13.33, "RPBE": 13.97}, "lone_guests_in_r²SCAN": {"F": {"site": "off-centre in a vacancy of Ru", "other_sites_tried_eV_above_it": {"between the sites": 1.45}, "neighbours_Å": "3 Ru at 2.15", "off_its_site_Å": 0.73, "Bader_charge": -0.68, "relaxation_volume_Å³": 0.2, "principal_elastic_dipoles_eV": [-1.3, 1.2, 1.2]}, "O": {"site": "between the sites", "other_sites_tried_eV_above_it": {"off-centre in a vacancy of Ru": 0.26}, "neighbours_Å": "1 Ru at 1.88, 3 Ru at 1.91", "Bader_charge": -0.96, "relaxation_volume_Å³": 11.0, "principal_elastic_dipoles_eV": [19.2, 19.2, 32.4]}}, "pairs": [{"distance_Å": 2.15, "binding_energy_eV": {"r²SCAN": 2.151, "PBEsol": 2.26, "RPBE": 2.048}, "of_which_the_corrections_eV": {"for_images": -0.038, "to_the_densest_mesh": -0.023}, "r²SCAN": {"shared_neighbours": 0, "change_in_relaxation_volume_Å³": -4.1, "host's_largest_move_Å": 0.13, "F": {"neighbours_Å": "3 Ru at 2.06", "off_its_site_Å": 0.99, "Bader_charge": -0.64}, "O": {"neighbours_Å": "3 Ru at 1.94", "Bader_charge": -0.85}}}, {"distance_Å": 3.32, "binding_energy_eV": {"r²SCAN": 0.132, "PBEsol": 0.133, "RPBE": 0.139}, "of_which_the_corrections_eV": {"for_images": -0.004, "to_the_densest_mesh": -0.014}, "r²SCAN": {"shared_neighbours": 0, "change_in_relaxation_volume_Å³": -0.2, "host's_largest_move_Å": 0.37, "F": {"neighbours_Å": "3 Ru at 2.19", "off_its_site_Å": 0.69, "Bader_charge": -0.69}, "O": {"neighbours_Å": "1 Ru at 1.87, 2 Ru at 1.90, 1 Ru at 1.93", "Bader_charge": -0.97}}}, {"distance_Å": 3.36, "binding_energy_eV": {"r²SCAN": 0.428, "PBEsol": 0.39, "RPBE": 0.412}, "of_which_the_corrections_eV": {"for_images": 0.001, "to_the_densest_mesh": -0.041}, "r²SCAN": {"shared_neighbours": 0, "change_in_relaxation_volume_Å³": 0.2, "host's_largest_move_Å": 0.32, "F": {"neighbours_Å": "3 Ru at 2.18", "off_its_site_Å": 0.68, "Bader_charge": -0.69}, "O": {"neighbours_Å": "3 Ru at 1.89, 1 Ru at 1.91", "Bader_charge": -0.97}}}], "greatest_binding_energy_of_these_eV": {"r²SCAN": 2.151, "PBEsol": 2.26, "RPBE": 2.048}, "the_methods'_agreement": {"the_closest_form": "attracts in r²SCAN, PBEsol and RPBE", "each_method's_lowest_form": "attracts in r²SCAN, PBEsol and RPBE", "methods_that_prefer_another_form_than_r²SCAN's_by_over_0.02_eV": "none"}, "pairing_constant": {"about": "The number of pairs over the product of the lone guests' numbers, all three counted per host atom, in a dilute solution at equilibrium. It's summed over the listed forms that bind, each by its number of orientations, and has no vibrational or magnetic entropy, so it's good only to an order of magnitude at best. It's less sure where a lone guest rattles on its site, as F does in Cu, whose 24 orientations could as well count as one. The guests may not move fast enough to reach it.", "log10_at_100_°C": {"r²SCAN": 28.8, "PBEsol": 30.2, "RPBE": 27.4}, "log10_at_400_°C": {"r²SCAN": 15.8, "PBEsol": 16.6, "RPBE": 15.0}}, "atoms_near_r²SCAN's_lowest_pair_Å": "F 0.00 0.00 0.00; O 0.00 0.00 2.15; Ru 1.43 -0.82 3.16; Ru 0.00 1.65 3.16; Ru -1.43 -0.82 3.16; Ru 1.46 -0.84 -1.18; Ru 0.00 1.68 -1.18; Ru -1.46 -0.84 -1.18; Ru -1.39 2.41 0.99; Ru 1.39 -2.41 0.99; Ru 2.78 0.00 0.99; Ru 1.39 2.41 0.99; Ru -2.78 0.00 0.99; Ru -1.39 -2.41 0.99; Ru 0.00 0.00 5.29; Ru 0.00 0.00 -3.25; Ru 2.72 1.57 3.12; Ru -2.72 1.57 3.12; Ru 0.00 -3.14 3.12; Ru 2.71 1.56 -1.13; Ru -2.71 1.56 -1.13; Ru 0.00 -3.13 -1.13", "doubts": ["Some of these results are doubtful; see the notes after them."], "notes_on_the_results": {"doubts": ["Alone, F is in effect an interstitial bound to a vacancy, so part of a binding may be to the vacancy.", "r²SCAN's binding energy is still +0.43 eV in the farthest form, so further shells, and the guests' periodic images, may matter too."]}, "run_times": ["a reference's energy against its size, by r²SCAN in VASP (2 atoms): 155 s on 32 vCPUs (AMD EPYC).", "a reference's energy against its size, by PBEsol in VASP (2 atoms): 89 s on 32 vCPUs (AMD EPYC).", "a reference's energy against its size, by RPBE in VASP (2 atoms): 108 s on 32 vCPUs (AMD EPYC).", "a relaxation by r²SCAN at the quick settings, in VASP, 15 runs (96 to 97 atoms): 1,445 to 33,849 s each on 32 vCPUs (AMD EPYC, Intel Xeon).", "the strained host, for its stiffness, by r²SCAN in VASP, 6 runs (2 atoms): 556 to 1,048 s each on 32 vCPUs (AMD EPYC).", "tests of the perfect cell for a distortion and a moment, by r²SCAN in VASP (96 atoms): 9,716 s on 32 vCPUs (AMD EPYC).", "a single point by r²SCAN at the final settings, and on a denser mesh with its density held, in VASP, 8 runs (96 to 97 atoms): 3,997 to 14,172 s each on 32 vCPUs (AMD EPYC, Intel Xeon).", "a search with the learned potential PET-MAD, 9 runs: 31 to 203 s each on 8 vCPUs (AMD EPYC, Intel Xeon).", "a single point by PBEsol at the final settings, in VASP, 6 runs (96 to 97 atoms): 826 to 2,865 s each on 32 vCPUs (AMD EPYC, Intel Xeon).", "a single point by RPBE at the final settings, in VASP, 6 runs (96 to 97 atoms): 623 to 3,898 s each on 32 vCPUs (AMD EPYC, Intel Xeon)."]}